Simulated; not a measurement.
{"formula": "C4H4N4O8", "space_group": "P-1", "property": "spin–orbit splittings at the band edges", "method": {"name": "r²SCAN with spin–orbit coupling", "program": "dft", "known_error": "In our tests on 11 semiconductors with no atom heavier than tellurium, r²SCAN's split-off energies were typically 5% under the measured ones (in Carrier and Wei, arXiv:cond-mat/0403409), while its gaps are usually too narrow, and its spin splittings have had only one test against measurement (Sakano et al., arXiv:1205.3005)."}, "notes": ["The bands, and so the gap, were made self-consistent with spin–orbit coupling, with no atom moved.", "The crystal has an inversion, which with time reversal keeps every level twofold, so no band's spins are split.", "Coordinates of k are in the reciprocal axes of the conventional cell.", "The remaining notes are on the crystal's structure and ground state.", "In a crystal of molecules, the gap in r²SCAN+rVV10 was typically 35 to 45% narrower than by G₀W₀ in our tests."], "structure": {"cell": {"a": 6.091, "b": 7.451, "c": 8.907, "alpha": 85.31, "beta": 86.61, "gamma": 86.9}, "sites": [["C", "2i", 0.0307, 0.0056, 0.1166], ["C", "2i", 0.0884, 0.8679, 0.9999], ["C", "2i", 0.4308, 0.3694, 0.4877], ["C", "2i", 0.4517, 0.4888, 0.6176], ["H", "2i", 0.0144, 0.7389, 0.0279], ["H", "2i", 0.2637, 0.8471, 0.9722], ["H", "2i", 0.2625, 0.3532, 0.4591], ["H", "2i", 0.5182, 0.2383, 0.5019], ["O", "2i", 0.0647, 0.2156, 0.6959], ["O", "2i", 0.1054, 0.623, 0.595], ["O", "2i", 0.2035, 0.5472, 0.823], ["O", "2i", 0.2426, 0.0834, 0.3123], ["O", "2i", 0.249, 0.9579, 0.6962], ["O", "2i", 0.2967, 0.5007, 0.1959], ["O", "2i", 0.3602, 0.144, 0.0795], ["O", "2i", 0.45, 0.7536, 0.2162], ["N", "2i", 0.1085, 0.0618, 0.7464], ["N", "2i", 0.2295, 0.0848, 0.1771], ["N", "2i", 0.2329, 0.5579, 0.6867], ["N", "2i", 0.4184, 0.5955, 0.2532]], "relaxed_in": "r²SCAN+rVV10", "starting_structure": "a measured one from the Crystallography Open Database"}, "values": {"r²SCAN_gap_without_the_coupling_eV": 3.76, "r²SCAN_gap_with_the_coupling_eV": 3.76, "valence_top_at": "zone-boundary point k = (0.5, 0, 0.5)", "conduction_bottom_at": "near k = (0.46, 0.5, 0.54)", "valence_spin_splitting_meV": 0, "valence_spin_splitting_coefficient_α_eV_Å": 0, "conduction_spin_splitting_meV": 0, "conduction_spin_splitting_coefficient_α_eV_Å": 0}, "ground_state": {"method": "r²SCAN+rVV10", "program": "dft", "energy_above_hull_meV_per_atom": 828, "magnetic_order": "none"}, "notes_on_the_results": {"notes": ["Without the coupling, neither edge is a threefold level that lies clear of the other bands, so no split-off energy is given.", "The remaining notes are on the crystal's structure and ground state.", "Its volume ends 6% smaller than in the measured structure from which it began. The calculation leaves out thermal and zero-point expansion."]}, "run_times": {"this_property": ["r²SCAN single point, 2 runs (40 atoms): 8 s (24 k-points) and 11 s (100 k-points) on 16 vCPUs.", "r²SCAN single point with band energies, 3 runs (40 atoms, 24 k-points): from 7 s (bands at 30 k-points) to 27 s (bands at 115 k-points) on 16 vCPUs, summing to 47 s.", "r²SCAN+SOC single point with band energies (40 atoms, 24 k-points, with a search for the band edges over many further k-points): 17 s on 16 vCPUs (AMD EPYC).", "Together these used 22 vCPU-minutes."]}}